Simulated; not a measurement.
{"formula": "CuV2S4", "space_group": "Fd-3m", "property": "surface energy and work function", "of": {"face": "(1 1 0)", "terminations": ["CuVS2, with S at 1.66 Å beneath it as cut", "S, with V at 0.08 Å beneath it as cut"]}, "method": {"name": "r²SCAN on a slab", "program": "dft", "known_error": "In our r²SCAN tests on four faces of Fe and Ni, work functions were 0.25 to 1.0 eV too low, and Fe's mean surface energy matched measurement; other magnets' are untested."}, "notes": ["The slab was started in the crystal's magnetic order, and no other was tried at the face.", "The surface stress is rough: in our test on one face of a metal, it went from 0.8 to 1.9 N/m with the mesh and the thickness.", "The moments are sizes, for each element's outermost atoms, however deep those lie. Each is within a sphere whose radius is about 0.4 of its atom's shortest bond, so a change in that bond at the face changes the value by that alone.", "The cut breaks 11.6 V–S (2.41 Å) and 2.9 Cu–S (2.23 Å) bonds per nm², for the two new faces together.", "The slab's two sides differ, so its energy and stress are their means, and any pair of numbers is in the order of the terminations.", "The slab is bare and stoichiometric. A learned potential (PET-OMat) chose its cut and starting positions, from which r²SCAN relaxed it, with its middle held. A reconstruction may have been missed, and no other thickness was tried.", "The remaining notes are on the crystal's structure and ground state.", "A real form can lie above another if it is made at high pressure or temperature. DFT can also misrank two forms, as r²SCAN puts rutile above anatase, and hcp Co above bcc.", "Without a U, r²SCAN can turn an insulating sulfide or selenide with moments into a metal, as r²SCAN did GaV₄S₈ in our tests, though most such metals had no gap in HSE06 either.", "r²SCAN can give a metal moments that are too large, or that the real one lacks, and can choose the wrong order."], "caution": "Some of these results are doubtful; see the notes after them.", "values": {"mean_surface_energy_J_per_m2": 0.67, "work_function_eV": [5.53, 5.63], "mean_tensile_surface_stress_averaged_over_directions_N_per_m": 0.8, "outer_atoms_move_out_from_slab_middle_A": [{"S": 0.26, "Cu": -0.49, "V": -0.4}, {"S": 0.26}], "moment_within_spheres_of_topmost_atoms_μB": [{"V": 1.34}, {"V": 0.51}], "their_moment_within_spheres_in_the_crystal_μB": [{"V": 1.47}, {"V": 1.47}]}, "structure": {"origin_choice": 2, "cell": {"a": 9.857}, "sites": [["Cu", "8a", 0.125, 0.125, 0.125], ["V", "16d", 0.5, 0.5, 0.5], ["S", "32e", 0.2557, 0.2557, 0.2557]], "relaxed_in": "r²SCAN", "starting_structure": "a calculated one from the Materials Project", "slab": {"atoms": 42, "thickness_A": 10.5, "surface_cell": {"a": 6.97, "b": 9.86, "gamma": 90.0}}}, "ground_state": {"method": "r²SCAN", "program": "dft", "energy_above_hull_meV_per_atom": 20, "magnetic_order": "ferromagnetic"}, "notes_on_the_results": {"notes": ["Relaxed in a learned potential, the crystal itself gains a little by distorting, which may have lowered this surface energy by up to 0.04 J/m².", "The remaining notes are on the crystal's structure and ground state.", "Another structure of this formula, one from the Materials Project in space group F-43m, lies 7 meV per atom below the crystal.", "The V ions lie on a symmetry axis and, by a rough count from the net moment, may have their d level partly filled, and no run started from a Jahn–Teller distortion that alternates from ion to ion. So r²SCAN could have missed a gap that needs such a distortion, or an order of the orbitals or charges."]}, "run_times": {"this_property": ["The learned potential PET-OMat, first guess at the structure, which DFT may not use (14 atoms): 10 s on 4 vCPUs (AMD EPYC).", "The learned potential PET-OMat, screening and relaxations of candidate slabs, 5 runs: from 85 s (at most 96 atoms, 1 face) to 4.8 min (at most 96 atoms, 7 faces) on 16 vCPUs (AMD EPYC), summing to 15 min.", "r²SCAN relaxation in a fixed cell, 5 runs (spin-polarised, cell with vacuum): from 72 s (28 atoms, 36 k-points, 6 steps) to 7.0 min (56 atoms, 18 k-points, 6 steps) on 16 vCPUs (AMD EPYC), summing to 22 min.", "r²SCAN single point, 10 runs (spin-polarised): from 52 s (28 atoms, 64 k-points, cell with vacuum) to 7.8 min (56 atoms, 40 k-points, cell with vacuum) on 16 vCPUs (AMD EPYC), summing to 31 min.", "Together these used 18 vCPU-hours.", "These runs were for 5 cuts of its faces together."]}}